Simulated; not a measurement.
{"formula": "Sc3ZrO", "space_group": "P4/mmm", "property": "orbital make-up of the electronic states", "method": {"name": "r²SCAN, with Löwdin's projections of the states", "program": "our DFT code", "known_error": "In our tests on 61 crystals, our DFT code and VASP agreed within 0.05 eV on a centre and 1 point on a share nine times in ten, but another choice of orbitals often changes a share by 10 to 60% of itself, and typically moves a centre by 0.1 eV, or by 0.3 for an early metal's d and 0.7 for a metal's p."}, "notes": ["Our DFT code projects the states on free atoms' orbitals, made orthogonal by Löwdin's method, and our own script averages over energy, so counts and shares are approximate.", "A shell's centre is the mean energy of the middle 80% of its filled states, over all its element's atoms, and its marks are the means around their 10% and 90% points. Its count includes its share of the bonds, so a formally empty shell has one too.", "What a shell has below the lowest energy that is counted, as in the 2s bands of N, O and F, is left out, so its count can be short.", "Energies are from the Fermi level, and states are counted down to −12 eV. A shell may have gaps between its marks, so its centre is a mean and needn't be a level. Weight in a distant band can pull a mark far out, and the centre too.", "Densities of states are of both spins, and are converged to about 5%, except beside narrow peaks and in dips. Those at the Fermi level are averaged over about 0.1 eV, so beside a steep edge they take in its tail.", "The rest of the states lies in shells that aren't named, such as most elements' outer s, or in no orbital, as between the atoms. Most metals' empty p shells aren't projected on, so their neighbours' counts and shares take in part of that weight.", "The d shell of Sc is wide enough to take in part of the neighbours' states, so its weight in the filled states and at the Fermi level can be too high.", "The remaining notes are on the crystal's structure and ground state.", "r²SCAN can give a metal moments that are too large, or that the real one lacks, and can choose the wrong order."], "caution": "The crystal's structure or ground state is in some doubt; see the notes after the results.", "structure": {"cell": {"a": 4.634, "c": 4.398}, "sites": [["Sc", "1a", 0, 0, 0], ["Sc", "2e", 0, 0.5, 0.5], ["Zr", "1c", 0.5, 0.5, 0], ["O", "1b", 0, 0, 0.5]], "relaxed_in": "r²SCAN", "starting_structure": "a calculated one from the Alexandria database"}, "values": {"filled_shells": {"Sc 3d": {"electrons_per_atom": 1.8, "centre_eV": -1.51, "lower_mark_eV": -5.4, "upper_mark_eV": -0.2}, "Zr 4d": {"electrons_per_atom": 3.2, "centre_eV": -1.22, "lower_mark_eV": -2.0, "upper_mark_eV": -0.4}, "O 2p": {"electrons_per_atom": 5.0, "centre_eV": -6.14, "lower_mark_eV": -6.7, "upper_mark_eV": -5.2}}, "states_at_the_fermi_level_per_eV_per_atom": 1.02, "mean_states_per_eV_per_atom_in_ranges_from_the_fermi_level": {"−1.5 to 0 eV": 0.88, "−0.3 to 0 eV": 0.7, "0 to 0.3 eV": 1.21, "0 to 1.5 eV": 0.94}, "shares_at_the_fermi_level_percent": {"Sc 3d": 64, "Zr 4d": 24, "O 2p": 1, "the rest": 11}, "states_at_the_fermi_level_per_eV_per_atom_of_its_element": {"Sc 3d": 1.1, "Zr 4d": 1.21, "O 2p": 0.044}}, "ground_state": {"method": "r²SCAN", "program": "our DFT code", "energy_above_hull_meV_per_atom": 110, "magnetic_order": "antiferromagnetic"}, "notes_on_the_results": {"notes": ["Within 1.5 eV of the Fermi level the density of states, per eV and atom and averaged over about 0.1 eV, is highest (1.42) at −1.20 eV. It stays above half of that from −1.63 to −0.73 eV, which reaches beyond those 1.5 eV. Within 1.5 eV of the Fermi level it is lowest (0.59) at −0.25 eV.", "The remaining notes are on the crystal's structure and ground state.", "The crystal's relaxation began in space group Pm-3m with 5 atoms in the primitive cell, and didn't keep that symmetry.", "Another structure of this formula, one from Alexandria in space group Cm, lies 74 meV per atom below the crystal.", "Against the structure on which the magnetic orders were first compared, the lowest one's relaxation strains the crystal by up to 3.4%."]}, "run_times": {"this_property": ["Our DFT code, r²SCAN single point with density of states (10 atoms, 256 k-points, 1,568-point k-mesh for the density of states, spin-polarised): 25 s on 16 vCPUs (AMD EPYC)."]}}